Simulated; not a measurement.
{"formula": "Mn5Si3O12", "space_group": "I4_1/acd", "property": "the elastic constants, and the bulk, shear and Young's moduli", "method": {"name": "small strains, starting from the crystal as relaxed in rVV10", "program": "VASP 6.6.1", "run_in": "rVV10", "as_run": ["VASP strained the relaxed crystal, in rVV10."], "by_quantity": ["elastic constant C₁₁, elastic constant C₁₂, elastic constant C₁₃, elastic constant C₃₃, elastic constant C₄₄, elastic constant C₆₆: rVV10; in the listed cell's axes, as a mean over any domains of the calculated I4_1/acd structure"], "in_general": "The cell is strained slightly along each independent direction, its atoms are relaxed, and the elastic constants are read from the stresses, in the ground state's own method and magnetic order. The moduli are Hill's means for a dense polycrystal at 0 K. They say how a perfect crystal gives at first, and nothing of when it yields or breaks. Our DFT code, VASP or ABINIT gives the forces and stresses, and our own scripts fit the constants to them. Outside our DFT code they also relax the atoms, and they correct VASP's stress for its cutoff."}, "notes": ["VASP strained the relaxed crystal, in rVV10."], "structure": {"origin_choice": 2, "cell": {"a": 11.682, "c": 12.471}, "sites": [["Mn", "8b", 0, 0.25, 0.125], ["Mn", "16c", 0, 0, 0], ["Mn", "16e", 0.1218, 0, 0.25], ["Si", "8a", 0, 0.25, 0.375], ["Si", "16e", 0.3762, 0, 0.25], ["O", "32g", 0.0341, 0.0588, 0.6633], ["O", "32g", 0.0505, 0.1526, 0.9596], ["O", "32g", 0.1554, 0.0322, 0.451]], "relaxed_in": "rVV10", "starting_structure": "a measured one from the Crystallography Open Database"}, "values": {"bulk_modulus_in_GPa": 141, "shear_modulus_in_GPa": 50, "Young's_modulus_in_GPa": 133}, "notes_on_the_results": {"notes": ["Elastic constants in GPa (atoms relaxed under strains of about 1%, x along a and y in the plane of a and b): C₁₁ = 243, C₁₂ = 117, C₁₃ = 101, C₃₃ = 169, C₄₄ = 46.5, C₆₆ = 46.1.", "A polycrystal, by Hill's mean: bulk modulus 141 GPa, shear modulus 49.6 GPa, Young's modulus 133 GPa, Poisson's ratio 0.34."]}, "run_times": {"this_calculation": ["VASP, rVV10 single point (80 atoms, 4×4×4 k-mesh, spin-polarised): 92 min on 32 vCPUs (AMD EPYC).", "The learned potential PET-OMat, finite-difference Hessian to precondition DFT's relaxation, 6 runs (80 atoms): 17 to 37 s each on 4 vCPUs (Intel Xeon), summing to 2.7 min.", "VASP, rVV10 relaxation (80 atoms, 4×4×4 k-mesh, spin-polarised, 5 steps): 6.0 h on 32 vCPUs (AMD EPYC).", "VASP, rVV10 relaxation in a fixed cell for the elastic constants, 5 runs (80 atoms, 4×4×4 k-mesh, spin-polarised): from 96 min (2 steps) to 9.5 h (9 steps) on 32 vCPUs, summing to 23 h.", "VASP, rVV10 single point for the elastic constants (80 atoms, 4×4×4 k-mesh, spin-polarised): 73 min on 32 vCPUs (AMD EPYC).", "Together these used 1016 vCPU-hours."]}}